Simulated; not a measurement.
{"film": "amorphous Ga–Zn oxide (Ga:Zn = 2:1)", "atoms_in_a_cell": {"Ga": 48, "Zn": 24, "O": 96}, "method": "Plane-wave PAW calculations in our DFT code, on periodic amorphous cells of about 72 metal atoms, which a learned potential quenched and r²SCAN relaxed. The other methods are single points there, and the nuclei are at rest. DD-PBE0 has 1/ε∞ of exact exchange, and HISS is a double range-separated hybrid. DD-RSH-CAM has Thomas and Fermi's range here, counting the d shells, which isn't fitted to ε(q) as the published method's is. In the gaps that share is 0.313 and that range 1.29 Å⁻¹, while for ε∞ DD-PBE0's share is 1.11 over r²SCAN's ε∞ of the cell. The structures are from the one k-point (¼, ¼, ¼), and the levels and masses from a 2×2×2 mesh that includes Γ. Permittivities are by perturbation theory, with the field on a shifted 2×2×2 mesh. The middle of the smooth cutoff is at 540 eV, or 510 in the hybrids and 570 in TASK, and the ageing's trials were at 330.", "film's_making": "The film is modelled by 8 cubic, periodic and stoichiometric cells of 168 atoms, with no surface and no hydrogen of their own. A learned potential cooled each from a melt, at 10 K/ps from 1,900 to 700 K, at no pressure. r²SCAN relaxed the cells to zero pressure, though a cube keeps a shear stress of about 1 GPa, and aged them: it put a vacancy (neutral, and +2) or a proton at each O, or a hydride beside each metal atom, relaxed, undid that and relaxed again, and kept any form that was over 0.04 eV lower with no O–O or metal–metal bond. A wider search can still find lower ones. A sputtered or ALD film isn't made so, and its structure may differ.", "definitions": "The gap is from the highest filled level to the lowest empty one. The former is a localised tail state, so it isn't a Tauc gap. An edge's zero is the electrostatic potential within 0.5 Å of the O nuclei, less the free atom's, as a mean. It depends on the PAW datasets, so only changes between films in one method mean anything. Those aren't band offsets, since the zero moves with O's neighbours, as a core level does. The mass is the mean of three at the conduction band's minimum, with no carriers. The ions' part is harmonic and at fixed strain, and one soft mode can raise it greatly, so a film's is its cells' median. A metal atom is bonded to each O within 2.65 Å for In, 2.4 for Ga and 2.5 for Zn. The number of atoms that a state is spread over is the inverse of the sum of their shares' squares. Bragg strength is the mean of the three largest |⟨exp(ik·r)⟩|², and crystal-like atoms are counted by Steinhardt's q₆, each for the more ordered of the cations and the anions. A cell that passed 0.35 or 25% was dropped.", "known_errors": "In one cell of InGaZnO₄, Γ alone gave gaps within 0.05 eV (1.1%) of this mesh's in r²SCAN, TASK, HSE06, PBE0, DD-RSH-CAM and G₀W₀, and finer meshes raised r²SCAN's ε∞ by 0.4%. G₀W₀'s gap there, at Γ, was 21% wider from HSE06 than from r²SCAN. Before any ageing, eight cells of InGaZnO₄ that were three times as large had mean gaps at Γ 11 ± 4% narrower in r²SCAN and 7 ± 2% in HSE06 than eight of this size (with standard errors). So the gap isn't converged in size, probably since a larger cell holds a deeper tail state. In r²SCAN those cells were 1.3 ± 0.8% denser, and their mean bonds 0.1 to 0.2% longer. For ten cells drawn at random across the films, r²SCAN in VASP (at 600 eV, with its own PAW datasets) gave gaps at Γ 1.2 to 2.7% narrower than our DFT code's, and pressures of 0.8 to 1.1 GPa, which our DFT code's stiffnesses turn into 0.8 to 1.2% more volume. With harder datasets, at 750 eV and Γ alone, one of them had −0.6 GPa.", "lab_check": "Against measured films, r²SCAN's densities of InGaZnO₄, In₂O₃ and Ga₂O₃ were 2.3% off and the peaks of six bond lengths 0.9% (root mean squares), within our bars of 5 and 2%. Ten measured gaps, of eight compositions from In:Ga:Zn 1:0:1 to Ga₂O₃, were compared with the nearest of ours. On average HSE06's were 21% too narrow, which misses our bar of 15%, r²SCAN's 56%, TASK's 25% and those of G₀W₀ on r²SCAN 6%, while HISS's were 8% too wide, DD-PBE0's 9% and DD-RSH-CAM's 34%. A measured gap is an extrapolated onset, which leaves out the tail states that set these. HSE06's changes with composition were off by 18% of the measured changes (0.14 eV), within our bar of 50%. With no bar set, for InGaZnO₄ and Ga₂O₃ the root of DD-PBE0's ε∞ was 3 to 5% under the refractive index at 620 to 980 nm, and that ε∞ with the ions' part was 1 and 10% over the static permittivity. The masses and edges weren't checked.", "cell": 2, "structure_in_r²SCAN": {"cube's_side_Å": 12.7739, "positions_Å": ["Ga 4.918 3.296 6.541", "Ga 6.525 3.775 1.739", "Ga 9.654 1.132 7.220", "Ga 4.327 7.182 6.374", "Ga 9.085 11.489 0.562", "Ga 12.157 4.271 8.959", "Ga 11.509 6.231 1.252", "Ga 4.635 11.702 0.362", "Ga 2.123 11.883 4.293", "Ga 7.659 4.353 11.425", "Ga 6.544 11.877 3.187", "Ga 3.591 5.569 0.561", "Ga 12.260 7.207 10.208", "Ga 11.089 3.850 2.835", "Ga 6.562 5.472 8.552", "Ga 4.219 8.536 0.725", "Ga 1.276 5.949 5.894", "Ga 11.527 9.285 12.754", "Ga 8.976 1.664 0.109", "Ga 2.214 12.113 8.822", "Ga 12.713 0.180 6.487", "Ga 6.556 2.056 8.560", "Ga 12.254 1.802 12.484", "Ga 5.681 8.627 8.398", "Ga 2.000 2.372 5.295", "Ga 6.422 9.469 11.255", "Ga 8.956 6.910 5.313", "Ga 10.192 10.856 6.734", "Ga 11.834 0.010 9.529", "Ga 0.257 9.805 5.797", "Ga 12.179 7.394 4.116", "Ga 8.487 8.784 7.990", "Ga 9.841 8.453 2.520", "Ga 1.940 10.038 1.063", "Ga 1.045 4.673 3.087", "Ga 2.224 5.866 10.268", "Ga 12.294 10.620 2.815", "Ga 9.402 4.239 7.190", "Ga 12.016 3.523 6.045", "Ga 9.495 2.447 9.785", "Ga 7.023 12.460 10.919", "Ga 11.267 0.688 2.351", "Ga 1.947 8.030 8.070", "Ga 3.302 10.301 6.554", "Ga 9.038 6.509 9.773", "Ga 7.098 9.008 1.247", "Ga 0.866 4.561 0.122", "Ga 8.527 1.756 3.122", "Zn 1.678 0.140 1.369", "Zn 6.290 6.543 12.097", "Zn 7.170 4.370 4.764", "Zn 8.372 5.886 1.717", "Zn 3.026 7.215 3.244", "Zn 3.449 2.902 1.004", "Zn 4.317 0.355 6.053", "Zn 1.254 1.984 10.335", "Zn 11.400 7.761 7.426", "Zn 0.160 9.903 9.763", "Zn 4.401 0.955 10.479", "Zn 4.615 3.968 10.624", "Zn 10.632 4.417 11.859", "Zn 7.400 9.448 5.265", "Zn 3.137 9.190 10.661", "Zn 4.495 1.099 2.978", "Zn 4.579 9.485 3.649", "Zn 9.643 10.609 10.365", "Zn 6.018 6.889 3.400", "Zn 7.530 11.593 7.998", "Zn 7.077 0.988 5.481", "Zn 9.611 11.435 3.826", "Zn 2.164 3.664 8.041", "Zn 4.057 4.341 3.580", "O 10.116 5.115 1.860", "O 7.616 10.708 10.621", "O 12.608 3.905 1.790", "O 5.649 6.845 7.712", "O 12.601 7.124 5.893", "O 7.046 5.136 2.956", "O 9.122 10.372 5.340", "O 10.632 7.231 9.386", "O 12.051 4.306 4.348", "O 9.833 0.269 1.253", "O 5.049 3.004 2.426", "O 2.287 3.495 3.922", "O 6.271 10.318 4.045", "O 2.796 11.587 0.430", "O 12.695 6.502 2.603", "O 4.374 4.028 12.554", "O 4.255 5.916 2.385", "O 10.371 2.167 3.074", "O 5.328 12.548 11.637", "O 3.142 4.494 9.495", "O 12.553 0.776 10.994", "O 2.196 4.590 1.484", "O 2.680 0.763 9.870", "O 7.243 8.206 12.296", "O 8.416 5.297 8.487", "O 10.926 12.571 6.659", "O 2.022 10.429 9.543", "O 0.196 8.148 8.682", "O 8.417 2.597 8.243", "O 3.014 1.334 1.794", "O 5.587 8.393 2.100", "O 6.322 5.272 10.452", "O 11.498 12.168 3.595", "O 10.293 7.429 4.029", "O 5.699 1.591 6.898", "O 0.866 2.946 12.025", "O 2.671 8.973 12.487", "O 0.056 10.025 1.079", "O 8.320 2.656 11.233", "O 10.791 7.896 0.983", "O 11.606 9.725 6.874", "O 3.039 8.958 2.268", "O 7.327 7.554 4.848", "O 5.107 9.162 10.030", "O 12.436 8.640 11.310", "O 10.389 10.172 2.479", "O 11.438 11.054 9.830", "O 1.332 11.417 2.727", "O 7.890 2.426 1.480", "O 3.444 11.923 7.404", "O 0.268 1.843 5.787", "O 10.266 0.923 9.071", "O 5.212 4.474 5.198", "O 0.368 5.640 9.788", "O 2.808 0.741 4.769", "O 4.203 8.882 7.280", "O 5.554 0.301 4.453", "O 5.568 2.373 10.114", "O 0.556 2.901 8.814", "O 9.488 7.750 6.878", "O 3.434 10.673 4.776", "O 12.700 9.234 4.061", "O 7.760 7.854 9.400", "O 12.664 0.838 1.208", "O 8.255 0.079 6.696", "O 3.196 2.678 6.714", "O 7.699 2.543 4.512", "O 10.750 3.742 10.019", "O 5.355 12.368 1.889", "O 1.811 6.087 4.167", "O 7.732 10.708 1.500", "O 5.933 3.897 7.941", "O 4.527 6.974 12.558", "O 0.782 11.597 5.571", "O 9.062 5.565 11.359", "O 8.753 5.101 5.668", "O 2.097 5.752 12.066", "O 5.317 9.983 12.755", "O 0.971 4.285 6.515", "O 10.098 10.365 12.281", "O 10.311 2.671 6.429", "O 2.719 7.534 9.653", "O 6.910 0.240 9.177", "O 1.752 9.305 6.723", "O 11.232 4.779 7.422", "O 4.466 7.621 4.630", "O 9.233 10.464 8.324", "O 10.592 2.593 12.654", "O 0.487 12.684 8.260", "O 6.903 9.667 7.399", "O 8.190 12.740 3.499", "O 8.231 7.776 2.076", "O 2.639 6.614 6.972", "O 12.077 5.583 12.408", "O 8.383 0.069 12.077", "O 7.101 4.914 0.336"], "greatest_shear_stress_from_being_held_cubic_GPa": 1.1}, "network_in_r²SCAN": {"percent_of_atoms_by_their_number_of_bonds": {"Ga": {"4": 73, "5": 25, "6": 2}, "Zn": {"3": 4, "4": 75, "5": 21}, "O": {"2": 1, "3": 79, "4": 20}}, "bonds'_quartiles_Å": {"Ga–O": [1.833, 1.868, 1.909], "Zn–O": [1.934, 1.99, 2.053]}, "percent_of_linked_polyhedra_that_share": {"a corner": 90, "an edge": 10, "a face": 0}, "radius_of_a_cell's_widest_void_to_the_nuclei_Å": 2.5, "Bragg_strength": 0.19, "percent_of_crystal-like_atoms": 1, "mean_Bader_charges_e": {"Ga": 1.96, "Zn": 1.33, "O": -1.31}}, "edge_states_in_HSE06": {"highest_filled": {"atoms_that_it_is_spread_over": 4, "percent_on": {"Ga": 1, "Zn": 12, "O": 86}}, "lowest_empty": {"atoms_that_it_is_spread_over": 153, "percent_on": {"Ga": 31, "Zn": 17, "O": 51}}}, "warnings_on_these_values": ["permittivities: soft_polar_mode"], "values": {"gap, in eV": {"r²SCAN": 1.55, "TASK": 2.63, "HSE06": 2.74, "HISS": 3.7, "DD-PBE0": 4.08, "DD-RSH-CAM": 4.86, "G₀W₀ on r²SCAN": 3.44}, "valence edge against a reference at the O atoms, in eV": {"r²SCAN": -9.64, "TASK": -10.07, "HSE06": -10.48, "HISS": -11.5, "DD-PBE0": -11.35, "DD-RSH-CAM": -12.13}, "conduction edge against a reference at the O atoms, in eV": {"r²SCAN": -8.09, "TASK": -7.44, "HSE06": -7.74, "HISS": -7.8, "DD-PBE0": -7.27, "DD-RSH-CAM": -7.27}, "electron's effective mass, in m₀": {"r²SCAN": 0.279, "TASK": 0.335, "HSE06": 0.301}, "optical permittivity ε∞": {"r²SCAN": 3.59, "DD-PBE0": 3.23}, "ions' part of the static permittivity": {"r²SCAN": 7.3}, "density, in g/cm³": {"r²SCAN": 5.14}, "mean Ga–O bond, in Å": {"r²SCAN": 1.887}, "mean Zn–O bond, in Å": {"r²SCAN": 2.007}, "mean number of bonds of Ga": {"r²SCAN": 4.29}, "mean number of bonds of Zn": {"r²SCAN": 4.17}, "mean number of bonds of O": {"r²SCAN": 3.19}}, "ageing_in_r²SCAN": {"trials": 360, "of_which_lowered_the_cell": 0, "lower_forms_taken": 0, "each_cell's_fall_in_energy_eV": [0.0], "like_trials_afterwards_at_random_sites": 24, "falls_of_over_0.04_eV_in_those": []}, "note_on_the_runs": "A run of the ageing, or of its test, holds dozens to hundreds of relaxations, of which only the longest gives the steps and atoms below. A figure in a warning there is one run's.", "run_times": ["anneals by molecular dynamics, and relaxations with a learned potential, and not DFT, 7 runs (168 atoms): 103 to 1,200 s each on one shared H100.", "r²SCAN relaxation of the atoms and the volume, in our DFT code (168 atoms): 30 s on 16 vCPUs (AMD EPYC).", "r²SCAN relaxations that age the cell, in our DFT code (167 atoms): 973 s on one H200.", "permittivities by perturbation theory, in r²SCAN and then DD-PBE0, in our DFT code (168 atoms): 165 s on one H200.", "single points in r²SCAN, TASK, HSE06, HISS, DD-PBE0, DD-RSH-CAM, with the search for lower states, in our DFT code (168 atoms): 178 s on one H200.", "G₀W₀ on r²SCAN, in our DFT code (168 atoms): 35 s on one H200.", "effective masses by perturbation theory, in r²SCAN, TASK and HSE06, in our DFT code (168 atoms): 25 s on one H200.", "r²SCAN relaxations that test the cell's ageing, in our DFT code (167 atoms): 85 s on one H200."]}